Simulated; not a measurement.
{"formula": "Ru2FeGa", "space_group": "P4/mmm", "property": "orbital make-up of the electronic states", "method": {"name": "r²SCAN, with Löwdin's projections of the states", "program": "our DFT code", "known_error": "In our tests on 61 crystals, our DFT code and VASP agreed within 0.05 eV on a centre and 1 point on a share nine times in ten, but another choice of orbitals often changes a share by 10 to 60% of itself, and typically moves a centre by 0.1 eV, or by 0.3 for an early metal's d and 0.7 for a metal's p."}, "notes": ["Our DFT code projects the states on free atoms' orbitals, made orthogonal by Löwdin's method, and our own script averages over energy, so counts and shares are approximate.", "A shell's centre is the mean energy of the middle 80% of its filled states, over all its element's atoms, and its marks are the means around their 10% and 90% points. Its count includes its share of the bonds, so a formally empty shell has one too.", "Energies are from the Fermi level, and states are counted down to −12 eV, or −17 for Ga 4s and Ga 4p. A shell may have gaps between its marks, so its centre is a mean and needn't be a level. Weight in a distant band can pull a mark far out, and the centre too.", "Densities of states are of both spins, and are converged to about 5%, except beside narrow peaks and in dips. Those at the Fermi level are averaged over about 0.1 eV, so beside a steep edge they take in its tail.", "The rest of the states lies in shells that aren't named, such as most elements' outer s, or in no orbital, as between the atoms. Most metals' empty p shells aren't projected on, so their neighbours' counts and shares take in part of that weight.", "The remaining notes are on the crystal's structure and ground state.", "r²SCAN puts the magnetic metals Cr, Fe and Co too low in energy beside many of their compounds, so one that has been made can seem unstable, most of all where that element is among its competing phases.", "r²SCAN can give a metal moments that are too large, or that the real one lacks, and can choose the wrong order."], "structure": {"cell": {"a": 4.2, "c": 2.984}, "sites": [["Ru", "2e", 0, 0.5, 0.5], ["Fe", "1a", 0, 0, 0], ["Ga", "1c", 0.5, 0.5, 0]], "relaxed_in": "r²SCAN", "starting_structure": "a calculated one from the Alexandria database"}, "values": {"filled_shells": {"Ru 4d": {"electrons_per_atom": 7.4, "centre_eV": -2.43, "lower_mark_eV": -5.0, "upper_mark_eV": -0.5}, "Fe 3d": {"electrons_per_atom": 6.4, "centre_eV": -3.38, "lower_mark_eV": -5.1, "upper_mark_eV": -1.2}, "Ga 4s": {"electrons_per_atom": 1.0, "centre_eV": -7.51, "lower_mark_eV": -9.2, "upper_mark_eV": -3.6}, "Ga 4p": {"electrons_per_atom": 2.2, "centre_eV": -3.81, "lower_mark_eV": -6.7, "upper_mark_eV": -1.3}}, "states_at_the_fermi_level_per_eV_per_atom": 0.77, "mean_states_per_eV_per_atom_in_ranges_from_the_fermi_level": {"−1.5 to 0 eV": 1.04, "−0.3 to 0 eV": 0.86, "0 to 0.3 eV": 0.58, "0 to 1.5 eV": 0.62}, "shares_at_the_fermi_level_percent": {"Ru 4d": 75, "Fe 3d": 16, "Ga 4p": 3, "Ga 4s": 1, "the rest": 5}, "states_at_the_fermi_level_per_eV_per_atom_of_its_element": {"Ru 4d": 1.15, "Fe 3d": 0.49, "Ga 4s": 0.027, "Ga 4p": 0.1}}, "ground_state": {"method": "r²SCAN", "program": "our DFT code", "energy_above_hull_meV_per_atom": 32, "magnetic_order": "antiferromagnetic"}, "notes_on_the_results": {"notes": ["Within 1.5 eV of the Fermi level the density of states, per eV and atom and averaged over about 0.1 eV, is highest (1.18) at −1.10 eV. Within 1.5 eV of the Fermi level it is lowest (0.39) at +0.60 eV.", "The remaining notes are on the crystal's structure and ground state.", "The crystal lies 32 meV per atom above another structure of this formula, one from the Materials Project in space group Fm-3m."]}, "run_times": {"this_property": ["Our DFT code, r²SCAN single point with density of states (16 atoms, 243 k-points, 1,536-point k-mesh for the density of states, spin-polarised): 34 s on 16 vCPUs (AMD EPYC)."]}}